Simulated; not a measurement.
{"material": "amorphous Ta₃₇La₃₆Hf₂₇ oxide", "nominal_atomic_percent": {"Hf": 8.99, "La": 11.98, "O": 66.72, "Ta": 12.31}, "how_its_cells_were_made": "The learned potential PET-MAD-S 1.6 cooled 6 melts of about 99 atoms (starting temperature 4400 to 4500 K) at 97 to 99 K/ps, with its pressure corrected to DFT's, to 45% of their starting temperature, and then to 300 K in a few ps. VASP, in r²SCAN+rVV10 without spin, then relaxed each glass's atoms and volume at 0 K. Springs kept the hot anions from pairing. So fast a quench leaves more disorder than a real glass has, and the composition may really crystallise or unmix.", "cell": "Number 4 of 6. One cell's values scatter about the glass's.", "atoms_in_the_cell": {"Hf": 9, "La": 11, "O": 67, "Ta": 13}, "structure": {"method": "A learned potential's quench, last relaxed in r²SCAN+rVV10 by our DFT code.", "cubic_cell_side_angstrom": 11.2, "positions_angstrom": {"Hf": [[9.04, 5.13, 9.99], [8.46, 2.42, 5.09], [2.5, 2.57, 2.92], [7.45, 3.28, 1.37], [2.93, 5.28, 5.45], [0.22, 0.54, 3.8], [4.52, 1.33, 11.18], [9.96, 1.58, 8.84], [0.4, 2.62, 6.29]], "La": [[2.39, 9.89, 1.32], [3.52, 0.11, 5.65], [0.95, 3.55, 10.74], [5.92, 6.26, 7.32], [4.15, 5.5, 2.0], [10.62, 4.46, 2.92], [9.39, 8.76, 2.85], [6.45, 11.03, 2.61], [3.38, 3.38, 8.35], [10.02, 9.15, 9.45], [0.54, 9.57, 6.36]], "O": [[2.6, 4.67, 3.6], [1.82, 7.52, 11.19], [9.54, 1.23, 4.05], [2.66, 10.79, 7.98], [7.03, 0.24, 6.95], [6.95, 2.98, 6.61], [9.86, 4.03, 5.28], [4.77, 7.01, 0.18], [4.55, 5.51, 9.07], [10.19, 8.38, 0.59], [5.47, 0.25, 9.32], [7.98, 1.9, 8.97], [2.84, 5.1, 0.13], [4.47, 11.04, 1.36], [1.55, 6.51, 6.22], [10.63, 6.57, 9.65], [7.87, 9.75, 4.46], [10.82, 4.73, 7.49], [9.31, 2.39, 1.24], [0.11, 1.37, 10.59], [10.39, 5.17, 0.53], [0.29, 6.74, 2.36], [0.87, 10.12, 10.6], [10.06, 3.46, 9.59], [3.83, 2.26, 4.52], [1.01, 0.65, 5.75], [8.16, 3.78, 3.35], [8.77, 6.48, 3.17], [11.16, 11.02, 8.38], [10.11, 7.03, 6.55], [5.88, 7.11, 3.62], [0.97, 2.14, 8.24], [7.04, 8.16, 6.91], [9.21, 0.05, 10.26], [2.21, 0.56, 3.12], [3.56, 8.13, 9.07], [1.93, 5.56, 8.91], [4.2, 6.9, 5.61], [0.96, 3.19, 1.74], [0.68, 8.25, 8.24], [9.33, 9.71, 7.06], [6.34, 1.73, 0.98], [0.71, 2.63, 4.21], [2.01, 3.82, 6.41], [4.87, 9.81, 7.07], [3.28, 10.71, 10.41], [6.96, 8.79, 1.45], [6.6, 1.77, 4.35], [7.65, 4.16, 10.89], [8.65, 10.81, 1.73], [2.66, 9.16, 5.09], [6.49, 5.1, 1.82], [4.52, 4.44, 6.48], [7.57, 5.58, 5.52], [3.79, 2.68, 1.41], [5.32, 2.69, 9.5], [5.49, 4.43, 4.11], [10.99, 9.82, 4.18], [5.04, 9.97, 4.24], [9.7, 1.97, 6.81], [4.68, 1.85, 6.94], [8.19, 5.36, 8.11], [5.95, 8.98, 9.79], [3.39, 7.9, 2.67], [0.09, 11.18, 1.79], [7.92, 6.97, 10.43], [2.71, 1.87, 10.17]], "Ta": [[7.66, 9.78, 6.31], [7.11, 5.71, 3.57], [4.34, 9.89, 8.81], [1.55, 0.29, 9.5], [5.39, 2.98, 5.31], [0.11, 6.92, 0.53], [0.59, 6.41, 7.84], [3.32, 6.49, 10.07], [4.16, 8.32, 4.3], [9.23, 5.42, 6.54], [9.85, 0.65, 0.76], [6.47, 7.87, 11.15], [6.35, 1.66, 8.22]]}}, "density": {"method": "The volume that VASP's r²SCAN+rVV10 gave after the learned potential's quench.", "known_error": "It was 4% from the measured density (root mean square) in 45 oxide glasses and dense films.", "g_per_cm3": 7.75}, "thermal_conductivity": {"method": "Calculated by the harmonic theory of Allen and Feldman, in r²SCAN+rVV10 without spin, by our plane-wave PAW DFT code. That relaxed the cell's atoms again at its volume, to 0.003 eV/Å, and found its force constants by perturbation theory, at 500 eV and Γ. They were interpolated to 4×4×4 wavevectors, with the long-ranged forces of the Born charges. A mode's diffusivity sums its couplings to the others by the heat flux, and we gave that sum's delta function a Gaussian's standard deviation of 1 meV, which is four spacings of the lower half of the modes. The modes have Bose–Einstein statistics, and the structure is frozen at every temperature. Anharmonicity, the long free paths of sound waves, any electrons' heat and a film's interfaces are left out.", "known_error": "It usually reads low, and it failed its check on films. For about 55 bulk oxide glasses at room temperature, it gave a median 0.8 of the measured value, and 0.65 to 1.1 for eight in ten. About a quarter of those were measured as diffusivities, which we multiplied by our own heat capacities. For 19 oxide and nitride films the median was 0.8 too, but that range was 0.5 to 1.6, and it predicted the changes between one laboratory's films no better than assuming none. In–Zn and In–Ga–Zn oxides read 0.45 to 0.75, and no oxide of Hf or Zr could be checked. Other temperatures are nearly unchecked, and the cold values can be much lower still, as Si₃N₄'s was at 100 K.", "at_300_k_w_per_m_k": 0.712, "along_x_y_and_z_at_300_k_w_per_m_k": [0.744, 0.676, 0.718], "by_temperature_w_per_m_k": {"100 K": 0.387, "150 K": 0.513, "200 K": 0.603, "250 K": 0.667, "300 K": 0.712, "400 K": 0.77, "500 K": 0.802, "600 K": 0.821}}, "dielectric_response": {"method": "Perturbation theory in r²SCAN+rVV10 by our DFT code, on a shifted 2×2×2 mesh, with the ions' part from the harmonic modes at Γ. One soft mode can dominate that part in a cell.", "known_error": "These weren't themselves checked against measurements. In 356 oxide cells both constants were a median 2% above those of a method in VASP, whose static constant erred by about 25% against measured oxides. That one was 1.6 to 1.8 times too high for five of nine films with much La or Zr, and only 0.4 to 0.6 of the four highest measured constants, those of Nb₂O₅, SrTa₂O₆, LaLuO₃ and a bismuth borate.", "electronic_dielectric_constant": 4.24, "static_dielectric_constant": 20.2, "mean_born_charges_e": {"Hf": 5.01, "La": 4.37, "O": -2.47, "Ta": 5.55}}, "run_times": ["r²SCAN+rVV10 relaxation, perturbation theory with a field and Allen–Feldman sums in our DFT code (100 atoms): 684 s on 16 vCPUs (AMD EPYC)."]}